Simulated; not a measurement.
{"formula": "Pt2Cu3Zn4", "space_group": "C2/m", "property": "plasma frequency and Fermi velocity", "method": {"name": "r²SCAN", "program": "The DFT code and BoltzTraP2 26.3.1", "known_error": "In our tests on 28 metals, its plasma frequencies missed the measured ones by 13% in the median and were mostly too high, most of all in the magnets Fe and FeSn, at 1.7 and 2.6 times the measured."}, "notes": ["BoltzTraP2 interpolated the bands from 1214 irreducible k-points. The sums over the Fermi surface are at 300 K, without spin–orbit coupling. The plasma frequency is Drude's, unscreened. All electrons are taken to have one mean free path λ, which isn't calculated. Correlations that make electrons heavier are left out."], "structure": {"cell": {"a": 8.108, "b": 3.831, "c": 7.926, "beta": 105.11}, "sites": [["Pt", "4i", 0.3329, 0, 0.7799], ["Cu", "2a", 0, 0, 0], ["Cu", "4i", 0.3363, 0, 0.4416], ["Zn", "4i", 0.0085, 0, 0.3402], ["Zn", "4i", 0.3346, 0, 0.1125]], "relaxed_in": "r²SCAN", "starting_structure": "a calculated one from the Alexandria database"}, "values": {"plasma_frequency_eV": 6.84, "rms_fermi_velocity_1e5_m_per_s": 9.75, "resistivity_times_mean_free_path_1e-16_ohm_m2": 10.8, "lowest_plasma_frequency_eV": 5.74, "highest_plasma_frequency_eV": 7.75, "resistivity_times_mean_free_path_along_best_axis_1e-16_ohm_m2": 8.68, "resistivity_times_mean_free_path_along_worst_axis_1e-16_ohm_m2": 14.3}, "ground_state": {"method": "r²SCAN", "program": "dft", "energy_above_hull_meV_per_atom": 10, "magnetic_order": "none"}, "notes_on_the_results": {"notes": ["The plasma frequency is 7.75 eV at 6° from a, 6.87 along b and 5.74 at 6° from the normal to the ab plane, with a root mean square of 6.84. On their own k-mesh, these sums have 0.25 states per eV and atom at the Fermi level.", "The resistivity times λ is 8.68 × 10⁻¹⁶ Ω m² at 7° from a, 10.8 along b and 14.3 at 7° from the normal to the ab plane, with a harmonic mean of 10.8."]}, "run_times": {"this_property": ["r²SCAN single point with band energies, 5 runs (9 atoms, 384 k-points): from 16 s (bands at 320 k-points) to 23 s (bands at 1,214 k-points) on 16 vCPUs (AMD EPYC), summing to 90 s.", "BoltzTraP2, band interpolation and Boltzmann transport, 3 runs (9 atoms, 5 bands): from 16 s (164 irreducible k-points) to 18 s (518 irreducible k-points) on 4 vCPUs (AMD EPYC), summing to 50 s.", "Together these used 27 vCPU-minutes."]}}